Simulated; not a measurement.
{"formula": "FrCu2Cl3", "space_group": "Cmcm", "property": "a calculation that gave no result", "of": {"calculation": "band gap's change with temperature"}, "method": {"name": "the non-adiabatic theory of Allen, Heine and Cardona, with r²SCAN's electrons and harmonic phonons from displaced atoms in a supercell", "program": "VASP 6.6.1, and our DFT code for the ground state and the response to a field"}, "notes": ["The remaining notes are on the crystal's structure and ground state.", "Nearly all the compounds of Fr from which the hull is built are copies of like elements' compounds, so a missing competing phase is likelier than usual.", "r²SCAN binds monovalent Cu in halides too weakly against divalent Cu and the metal, by 0.3 to 0.5 eV for each Cu atom in our tests against measurement. So it makes the real CuCl, CuBr and CuI unstable, and halides with less Cu too stable.", "r²SCAN+rVV10 puts Cu's and Ag's filled d levels too high, so such a compound's gap is typically 1 to 2 eV too narrow, and can close."], "structure": {"cell": {"a": 9.217, "b": 11.724, "c": 5.591}, "sites": [["Fr", "4c", 0, 0.1691, 0.25], ["Cu", "8e", 0.3594, 0, 0], ["Cl", "4c", 0, 0.6259, 0.25], ["Cl", "8g", 0.2237, 0.8866, 0.25]], "relaxed_in": "r²SCAN+rVV10", "starting_structure": "a guess, made by putting other elements into another crystal's structure, with its cell estimated from like compounds, by learned potentials and a fit to DFT's volumes"}, "ground_state": {"method": "r²SCAN+rVV10", "program": "our DFT code", "energy_above_hull_meV_per_atom": 22, "magnetic_order": "none"}, "notes_on_the_results": {"notes": ["In r²SCAN it has an imaginary phonon, of 5i meV, away from Γ, so there are no harmonic vibrations to average over. So soft a mode depends on the functional and the meshes, and needn't mean that the crystal distorts. That phonon's wave vector is (0, 1, 0), in the reciprocal axes of the cell that is given.", "The vibrations are calculated without rVV10, in the cell that was relaxed with it, so this may come from the calculation and not from the crystal."]}, "run_times": {"this_calculation": ["Our DFT code, r²SCAN single point (12 atoms, 54 k-points): 26 s on 4 vCPUs (Intel Xeon).", "Our DFT code, r²SCAN DFPT permittivity and Born charges with their ground state (12 atoms, 54 k-points, 96-point k-mesh for the field's response in a reduced basis): 5.3 min on 16 vCPUs (Intel Xeon).", "The learned potential PET-MAD, relaxation, and quasi-harmonic phonons in supercells (12-atom unit cell): 88 s on 4 vCPUs (AMD EPYC)."]}}